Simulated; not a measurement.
{"formula": "Rb2Na2SeS", "space_group": "P4mm", "property": "orbital make-up of the electronic states", "method": {"name": "r²SCAN+rVV10, with Löwdin's projections of the states", "program": "our DFT code", "known_error": "In our tests on 61 crystals, our DFT code and VASP agreed within 0.05 eV on a centre and 1 point on a share nine times in ten, but another choice of orbitals often changes a share by 10 to 60% of itself, and typically moves a centre by 0.1 eV, or by 0.3 for an early metal's d and 0.7 for a metal's p."}, "notes": ["Our DFT code projects the states on free atoms' orbitals, made orthogonal by Löwdin's method, and our own script averages over energy, so counts and shares are approximate.", "A shell's centre is the mean energy of the middle 80% of its filled states, over all its element's atoms, and its marks are the means around their 10% and 90% points. Its count includes its share of the bonds, so a formally empty shell has one too.", "Energies are from the valence-band top, and states are counted down to −17 eV. A shell may have gaps between its marks, so its centre is a mean and needn't be a level. Weight in a distant band can pull a mark far out, and the centre too.", "The shares of the highest filled and the lowest empty state are means over any states that are degenerate with them. Those within 0.3 eV can differ, since a flatter band nearby can outweigh that state.", "These states are calculated without spin–orbit coupling, which would split Rb 4p and Se 4p.", "The remaining notes are on the crystal's structure and ground state.", "The gap in r²SCAN+rVV10 is typically 20 to 30% too narrow, by our tests."], "caution": "Some of these results are doubtful; see the notes after them.", "values": {"filled_shells": {"Rb 4p": {"electrons_per_atom": 6.0, "centre_eV": -10.73, "lower_mark_eV": -11.2, "upper_mark_eV": -10.3}, "Se 4p": {"electrons_per_atom": 5.4, "centre_eV": -0.6, "lower_mark_eV": -1.3, "upper_mark_eV": -0.2}, "S 3p": {"electrons_per_atom": 5.4, "centre_eV": -0.68, "lower_mark_eV": -1.3, "upper_mark_eV": -0.3}}, "shares_within_0.3_eV_of_the_valence_band_top_percent": {"Se 4p": 65, "S 3p": 31, "the rest": 3}, "shares_within_0.3_eV_of_the_conduction_band_bottom_percent": {"Se 4p": 2, "S 3p": 2, "the rest": 96}, "shares_of_the_highest_filled_state_percent": {"Se 4p": 70, "S 3p": 28, "the rest": 2}, "shares_of_the_lowest_empty_state_percent": {"the rest": 100}}, "structure": {"cell": {"a": 4.747, "c": 7.662}, "sites": [["Rb", "1a", 0, 0, 0], ["Rb", "1b", 0.5, 0.5, 0.2992], ["Na", "2c", 0.5, 0, 0.662], ["Se", "1a", 0, 0, 0.4461], ["S", "1b", 0.5, 0.5, 0.8608]], "relaxed_in": "r²SCAN+rVV10", "starting_structure": "a calculated one from the Open Quantum Materials Database"}, "ground_state": {"method": "r²SCAN+rVV10", "program": "our DFT code", "energy_above_hull_meV_per_atom": 4, "magnetic_order": "none"}, "notes_on_the_results": {"notes": ["The highest energy at which Rb 4p holds most of the states is −10.26 eV, with no empty range between that and the next filled states.", "The rest of the states lies in shells that aren't named, such as most elements' outer s, or in no orbital, as between the atoms. At the conduction-band bottom it is so large that the named shells are a poor description. Most metals' empty p shells aren't projected on, so their neighbours' counts and shares take in part of that weight."]}, "run_times": {"this_property": ["Our DFT code, r²SCAN+rVV10 single point with density of states (6 atoms, 144 k-points, 1,152-point k-mesh for the density of states): 16 s on 16 vCPUs (Intel Xeon)."]}}